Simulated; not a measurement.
{"step": "Al(CH3)3I* → Al(CH3)2I* + CH3*", "face": "Al₃Ta(110)", "about": "Part of a network of reactions for the thermal atomic layer deposition of Al3Ta on itself. The slab was cut from the crystal at rev-vdW-DF2's lattice (a = 3.846, c = 8.550 Å), and is 8.1 Å thick, with its lowest 57% of atoms held and Al outermost. In rev-vdW-DF2 it had the lowest surface energy of 23 endings of 9 low-index faces that aren't polar, each in its smallest cell, at chemical potentials midway between those of the film's equilibria with its two neighbouring solids. In rev-vdW-DF2's tests of this slab with Cl, CO and an adatom, a finer k-mesh than the energies' moved an energy of adsorption by up to 0.01 eV (0.7%), a wider cell (where the site was the same) by 0.01 eV (0.6%), and more held layers by 0.04 eV (2.3%), where the percentages are of those energies' mean size.", "method": "Plane-wave PAW DFT in our DFT code. rev-vdW-DF2 made the structures and vibrations, from starts that learned potentials proposed, and r²SCAN+rVV10, optB88-vdW and RPBE are single points on those structures. optB88-vdW is close kin to rev-vdW-DF2, so their agreement shows little, and RPBE has no dispersion, so it binds large fragments too weakly. A star marks what is adsorbed. Each fragment is alone in its cell on a clean face, where a film that grows is crowded and rough. Energies are electronic, with no zero-point energy unless they say so. The slab is Al66Ta18, with its lowest 48 atoms held, in a cell of 1.40 nm² by 27.5 Å, with a dipole correction. Its k-mesh is 2×2 shifted for structures and 3×3 for energies, which are extrapolated from a Gaussian smearing of 0.2 eV. Each energy had a search for lower electronic states. rev-vdW-DF2's also tested for a magnet, and the other methods have spin only where it found one. Wavenumbers are with the slab held still, so by the reduced mass the stretch of a bond to one of its atoms is too low, by up to about half where that atom is much the lighter. Reactants and products are each at their lowest found, and apart, from runs that aren't among those timed here. Atoms count as bonded within 1.22 times the sum of their covalent radii plus 0.1 Å, and hollows of different stacking aren't told apart.", "search": "The learned potential PET-MAD began 18 scans and 40 guesses with the bonds half made, and refined the lowest, which it also tried at 24 other places. Another learned potential climbed from 32 copies of the lowest tops. DFT tried 2 of the lowest paths, and a lower one may exist. Moves between sites and conformers are taken to be faster than the step. One calculator jumped between all these structures, which is the likely cause of any warning on its trajectory's energy.", "known_errors": ["Against 15 barriers of small molecules on Ru, Rh, Ir and NiAl, derived from measurements (three are those of functionals that match molecular beams, one of them RPBE), the mean absolute error was 0.41 eV (46% of the mean size) in rev-vdW-DF2, 0.50 (55%) in r²SCAN+rVV10, 0.35 (39%) in optB88-vdW and 0.16 (18%) in RPBE. On average rev-vdW-DF2 put the 7 from the gas 0.56 eV (77%) too low, the 5 splittings on the surface 0.29 eV (31%) too low and the 3 recombinations 0.28 eV (22%) too high. In rev-vdW-DF2, 29 differences between them of over 0.2 eV (0.87 on average) were 58% off, and 86% had the right sign. So rev-vdW-DF2 missed our pass mark (0.2 eV and 25%, with differences under 50% off and 85% right in sign). RPBE met it. Trends between faces are barely tested. No measured case had a halogen, a precursor or a large ligand, or was on Mo or a silicide.", "In all 26 whole reactions that were checked against tabulated enthalpies (of metal halides, carbonyls and RuO₄), all four methods put the way from the gaseous precursor to the film too far uphill, by a mean 1.6 to 1.9 eV a molecule (47% to 57% of the mean size). Their spread doesn't show this error, and how it's shared among the steps is unknown.", "A random 162 steps were searched again on PET-MAD alone, about three times as hard and from another seed. In rev-vdW-DF2 its top was over 0.1 eV lower (about 14% of a typical barrier) in 24, and that much higher in 11. Only 10 of the lower ones were converged saddles that lead to the products, and those were at most 0.5 eV lower.", "As a test of the program alone, VASP made r²SCAN+rVV10 single points on the same structures for 1099 steps of smaller fragments without spin. Its barriers differed from our DFT code's by a mean 0.004 eV (0.6% of their mean size), and by at most 0.03."], "outcome": "On the lowest proposed path DFT couldn't converge this step's saddle, so the barrier is only an estimate, which may be too high or too low. The top is no stationary point: DFT relaxed it with its reacting coordinates held where PET-MAD's path was highest, and with springs on any other bond within the adsorbate that was about to part. Its distances from the slab were held too, as a first relaxation slid away from that point or was otherwise unsound. ", "reaction_energy_eV": {"rev-vdW-DF2": -0.59, "r²SCAN+rVV10": -0.68, "optB88-vdW": -0.47, "RPBE": -0.39, "range": "0.29 eV, 54% of their mean size (0.21 eV without RPBE)", "signs": "agree"}, "in_rev-vdW-DF2": {"apart": {"Al(CH3)3I*": "I to 1 Al", "Al(CH3)2I*": "Al to 3 Al and 1 Ta; C to 1 Al; I to 1 Al", "CH3*": "C to 1 Al"}, "at_the_top": {"bonds_to_the_slab_Å": {"C2–Al(s)": [2.01], "I14–Al(s)": [3.24]}, "own_bonds_Å": {"Al1–C6": 1.95, "Al1–C10": 1.94, "Al1–I14": 2.57}, "bader_charge_e": -0.76, "bader_charges_e": {"Al1": 2.18, "C2": -0.68, "C6": -0.76, "C10": -0.75, "I14": -0.74}, "work_function_eV": {"clean": 4.01, "with_it": 3.69}, "largest_move_of_a_slab_atom_Å": 0.29, "wavenumbers_cm-1": "41i 6 25 27 43 58 71 88 116 125 132 138 146 156 272 461 551 583 599 618 638 682 712 718 1131 1174 1188 1388 1389 1393 1398 1400 1402 2889 2907 2933 2961 2982 2987 3004 3012 3020", "structure_Å": "Al1 0.00 0.00 3.96; C2 1.40 2.80 2.30; H3 1.98 1.91 2.59; H4 0.40 2.74 2.76; H5 1.92 3.68 2.73; C6 -1.69 0.82 3.46; H7 -1.69 1.01 2.38; H8 -1.87 1.78 3.98; H9 -2.54 0.15 3.67; C10 1.47 0.46 5.14; H11 1.40 1.49 5.51; H12 2.43 0.35 4.61; H13 1.50 -0.22 6.01; I14 0.31 -2.35 2.96; Al(s) 1.31 2.88 0.29; Al(s) 1.30 -1.38 0.04"}}, "run_times": ["a search for a fragment's poses with the learned potential PET-MAD (98 atoms): 674 s on 16 vCPUs (AMD EPYC).", "a search for a step's saddles with the learned potential PET-MAD (98 atoms): 1,450 s on 16 vCPUs (AMD EPYC).", "rev-vdW-DF2 search for a saddle and its ends in our DFT code, with the learned potential PET-MAD choosing the steps (98 atoms): 1,339 s on 16 vCPUs (Intel Xeon).", "rev-vdW-DF2 relaxation of a slab in our DFT code (84 atoms): 35 s on 16 vCPUs (AMD EPYC).", "rev-vdW-DF2 single point on a slab in our DFT code, with a search for lower electronic states, 3 runs (84 to 98 atoms): 17 to 377 s each on 16 vCPUs (AMD EPYC, Intel Xeon).", "r²SCAN+rVV10 single point on a slab in our DFT code, with a search for lower electronic states, 2 runs (84 to 98 atoms): 101 to 253 s each on 16 vCPUs (AMD EPYC).", "optB88-vdW single point on a slab in our DFT code, with a search for lower electronic states, 2 runs (84 to 98 atoms): 38 to 179 s each on 16 vCPUs (AMD EPYC, Intel Xeon).", "RPBE single point on a slab in our DFT code, with a search for lower electronic states, 2 runs (84 to 98 atoms): 43 to 66 s each on 16 vCPUs (AMD EPYC).", "searches for saddles and their ends with a learned potential, and not DFT (98 atoms): 48 s on one shared H100.", "rev-vdW-DF2 relaxation of a held top in our DFT code, with the learned potential PET-MAD choosing the steps (98 atoms): 74 s on 16 vCPUs (Intel Xeon).", "rev-vdW-DF2 force constants of an adsorbate by finite differences in our DFT code, 3 runs (98 atoms): 481 to 655 s each on 16 vCPUs (AMD EPYC)."]}